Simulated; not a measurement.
{"formula": "Ba4Ge3S9Cl2", "space_group": "P6_3", "property": "surface energy and band edges", "of": {"face": "(2 0 -2 1)", "terminations": ["half a plane of S, with S at 0.19 Å, S at 0.54 Å, S (out of 3 S) at 0.90 Å, Ge (out of GeCl) at 1.14 Å, S at 1.39 Å, Ba (out of Ba2S) at 1.47 Å, Cl at 1.69 Å, Ge at 1.78 Å, Ba3S2 at 2.15 Å, BaGeS (out of Ba2GeS) at 2.86 Å, 2 S (out of 3 S) at 3.13 Å, BaGe at 3.57 Å and S at 3.78 Å beneath it as cut", "Cl, with S (out of 3 S) at 0.55 Å, Ba (out of Ba2GeS) at 0.75 Å, S at 1.09 Å, BaS (out of Ba2S) at 2.15 Å, Ge at 2.39 Å, Cl (out of GeCl) at 2.58 Å, 2 S (out of 3 S) at 2.85 Å, Ge at 3.03 Å, Cl at 3.25 Å, S at 3.57 Å, half a plane of S at 3.66 Å and S at 3.90 Å beneath it as cut"]}, "method": {"name": "r²SCAN+rVV10 on a slab", "program": "dft"}, "notes": ["The cut isn't flat, but goes round some atoms.", "The slab's two sides differ, so its energy and stress are their means, and any pair of numbers is in the order of the terminations.", "The slab is bare and stoichiometric. A learned potential (PET-OMat) chose its cut.", "The remaining notes are on the crystal's structure and ground state.", "The gap in r²SCAN+rVV10 is typically 20 to 30% too narrow, by our tests."], "caution": "Some of these results are doubtful; see the notes after them.", "structure": {"cell": {"a": 9.787, "c": 12.058}, "sites": [["Ba", "2b", "1/3", "2/3", 0], ["Ba", "6c", 0.076, 0.3294, 0.6836], ["Ge", "6c", 0.1154, 0.4459, 0.3524], ["S", "6c", 0.0707, 0.7535, 0.9393], ["S", "6c", 0.0863, 0.4241, 0.1738], ["S", "6c", 0.1147, 0.6635, 0.4164], ["Cl", "2a", 0, 0, 0.2196], ["Cl", "2b", "1/3", "2/3", 0.7411]], "relaxed_in": "r²SCAN+rVV10", "starting_structure": "a measured one from the Crystallography Open Database", "slab": {"atoms": 180, "thickness_A": 20.0, "surface_cell": {"a": 9.79, "b": 26.03, "gamma": 79.2}}}, "values": {"mean_surface_energy_J_per_m2": null, "ionisation_energy_eV": null, "electron_affinity_eV": null}, "ground_state": {"method": "r²SCAN+rVV10", "program": "dft", "energy_above_hull_meV_per_atom": 0, "magnetic_order": "none"}, "notes_on_the_results": {"notes": ["Those differ slightly, which adds to the error of any difference between the runs, and can by itself fail a check.", "As cut, the slab has an electric field inside, from a polar cut or from charge that passes between its sides, and it wasn't relaxed. Another termination of this face needn't have one. Such a field tilts a slab's levels, and makes its energy depend on its thickness. So its figures are unreliable, and none is given as a value.", "The cut breaks 10.4 Ba–S (3.17 to 3.54 Å) and 2.4 Ba–Cl (2.96 to 3.12 Å) bonds per nm², besides 0.4 Ba–S (3.91 Å) contacts, for the two new faces together."], "on_the_method": {"known_error": "None applies, since it gives no value."}}, "run_times": {"this_property": ["The learned potential PET-OMat, first guess at the structure, which DFT may not use (36 atoms): 10 s on 4 vCPUs (Intel Xeon).", "The learned potential PET-OMat, screening and relaxations of candidate slabs, 6 runs: from 2.0 min (at most 128 atoms, 1 face) to 7.1 min (at most 128 atoms, 9 faces) on 16 vCPUs (AMD EPYC), summing to 23 min.", "r²SCAN+rVV10 relaxation in a fixed cell, 2 runs (4 k-points, cell with vacuum): 69 s (72 atoms, 6 steps) and 98 s (108 atoms, 7 steps) on 16 vCPUs (AMD EPYC).", "r²SCAN+rVV10 single point, 17 runs: from 15 s (36 atoms, 18 k-points) to 7.7 min (108 atoms, 24 k-points, cell with vacuum) on 16 vCPUs (AMD EPYC), summing to 38 min.", "r²SCAN+rVV10 single point (36 atoms, 15 k-points): 37 s on 4 vCPUs (AMD EPYC).", "r²SCAN+rVV10 single point, 3 runs (180 atoms, 18 k-points, cell with vacuum): 9.6 to 26 min each on 32 vCPUs, summing to 52 min.", "r²SCAN+rVV10 single point with band energies, 2 runs: 10 s (36 atoms, 18 k-points, bands at 1 k-point) and 3.8 min (108 atoms, 6 k-points, bands at 12 k-points, cell with vacuum) on 16 vCPUs (AMD EPYC).", "r²SCAN+rVV10 single point with band energies (36 atoms, 2×2×2 k-mesh, bands at 1 k-point): 16 s on 4 vCPUs (AMD EPYC).", "HSE06 single point with band energies (36 atoms, 2×2×2 k-mesh, bands at 1 k-point): 32 s on 32 vCPUs (AMD EPYC).", "HSE06 single point (72 atoms, 2 k-points, cell with vacuum): 1.8 min on 16 vCPUs (AMD EPYC).", "r²SCAN+rVV10 single point, 2 runs (72 atoms, cell with vacuum): 3.1 min (9 k-points) and 6.8 min (36 k-points) on 16 vCPUs (AMD EPYC).", "Together these used 49 vCPU-hours.", "These runs were for 7 cuts of its faces together."]}}